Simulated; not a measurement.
{"formula": "CaInGa", "space_group": "P-6m2", "property": "Bader charges", "method": {"name": "r²SCAN, with Bader's analysis of the density", "program": "our DFT code", "known_error": "In our tests on over 100 crystals, our DFT code's and VASP's mean charges of an element differed by 0.01 e in the median, and by about 0.3 e at most, in perchlorates, where our DFT code's match a calculation with all the electrons."}, "notes": ["A Bader charge is not an oxidation state: in a salt it's usually smaller, and in an alloy it also counts how the atoms share the space.", "Our own script averages the atoms' charges, and gives any maximum of the density on a bond between two like atoms of a non-metal or metalloid to those atoms.", "Electrons between the atoms, as in an electride, count as an atom's unless the density has a maximum there."], "structure": {"cell": {"a": 4.684, "c": 7.57}, "sites": [["Ca", "1a", 0, 0, 0], ["Ca", "1b", 0, 0, 0.5], ["In", "2h", "1/3", "2/3", 0.2136], ["Ga", "2i", "2/3", "1/3", 0.3116]], "relaxed_in": "r²SCAN", "starting_structure": "a calculated one from the Open Quantum Materials Database"}, "values": {"mean_charges_e": {"Ca": 1.33, "In": -0.64, "Ga": -0.7}, "mean_basin_volumes_Å3": {"Ca": 14.7, "In": 31.0, "Ga": 26.2}}, "ground_state": {"method": "r²SCAN", "program": "our DFT code", "energy_above_hull_meV_per_atom": 20, "magnetic_order": "none"}, "run_times": {"this_property": ["Our DFT code, r²SCAN single point with Bader charges (6 atoms, 847 k-points): 16 s on 4 vCPUs (AMD EPYC)."]}}